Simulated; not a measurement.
{"material": "P6₃mc MoN(10-10) on P4/mmm SrNb₄O₆(001)", "family": "joints between two conductors", "design": {"substrate": "SrNb4O6", "film": "MoN", "fit": 1}, "method": "One abrupt interface between two stoichiometric slabs in vacuum, at 0 K, with the film strained to the substrate. Indices are on the axes of each space group's standard setting. Each crystal was relaxed beforehand in r²SCAN+rVV10 in VASP. The learned potential PET-MAD ranked its faces and endings, and with D3 chose the arrangement, and but for magnetic metals and some other magnets set the film's thinning and inner displacements and each slab's far face, which DFT holds as they are. r²SCAN+rVV10 in our DFT code (PAW, 480 eV, dipole correction) relaxed up to 6 Å on each side of the interface, and the same atoms of each slab alone, for up to three pairs of endings. The values are those of the pair with the highest work of separation less the cost of its two cuts, which is the potential's less what the bare slabs gain in DFT.", "check_against_measurements": {"summary": "The works were compared with published values for 30 pairs. The 6 pairs of solid elements, whose values rest on estimated surface energies, were 0.27 J/m² off (root mean square), but the 24 of a metal on a carbide, nitride or boride, mostly measured as liquid drops and then raised by 28% (the median by which the solid metals' calculated surface energies exceed their liquids' measured surface tensions), were 1.3 J/m² too high on average, and their differences hardly beat predicting none (1.15 against 1.26 J/m²). The work functions of 41 faces, nearly all of elements, were 0.31 eV off, and 0.11 eV too low on average. Works between other compounds, and the distance, are unchecked. About a fifth of the library was added after this comparison: most of its magnets, ordered alloys and semimetals, every crystal of over 24 atoms, and those with Pr, Nd or a noble gas.", "properties": {"work of separation": {"bar": "missed, with an error in a change of 1.18 J/m², against a bar of 0.45 and 1.44 for predicting no change", "least_change_taken_as_resolved": "1.45 J/m²"}, "contact potential": {"bar": "missed, with an error in a change of 0.41 eV, against a bar of 0.30 and 0.82 for predicting no change", "least_change_taken_as_resolved": "0.45 eV"}}}, "warnings": ["Nothing tests how far the two crystals would react in time, or whether this interface could be grown. Other faces, endings or oxygen contents can give very different values."], "substrate": {"formula": "SrNb4O6", "space_group": "P4/mmm", "lattice_lengths_A": [4.162, 4.162, 16.19], "face": "(001)", "cells_in_the_ending": 1, "outer_planes_before_relaxing": "NbO₂, Nb₂O at 2.2 Å", "on_the_relaxed_bare_face": "each element's outermost atom lies at a depth of 0.0 Å for O, 0.1 Å for Nb and 10.2 Å for Sr", "bare_work_function_eV": 3.02}, "film": {"formula": "MoN", "space_group": "P6_3mc", "lattice_lengths_A": [5.733, 5.733, 5.637], "face": "(10-10)", "cells_in_the_ending": 1, "outer_planes_before_relaxing": "N₂, Mo₄ at 0.8 Å, N₂ at 1.7 Å, N₂ at 2.5 Å", "on_the_relaxed_bare_face": "each element's outermost atom lies at a depth of 0.0 Å for N and 0.7 Å for Mo", "note": "The lattice lengths are the unstrained crystal's, and the bare levels the strained film's.", "bare_work_function_eV": 4.21}, "fit": "1 cell of MoN(10-10) on 2 of SrNb₄O₆(001), with [1-210] along [110], in 34.6 Å² and 92 atoms; the film is strained by +4.4% and +2.7% in the plane and −2.5% along its normal", "values": {"work_of_separation_J_per_m2": 1.68, "shortest_distance_across_A": 2.05, "contact_potential_eV": 1.19}, "standard_errors": {"work_of_separation_J_per_m2": 0.01, "contact_potential_eV": 0.01}, "definitions": {"work_of_separation_J_per_m2": "The energy to part the interface into two relaxed slabs, with the film still strained.", "shortest_distance_across_A": "The shortest distance between an atom of the substrate and one of the film.", "contact_potential_eV": "The film's work function less the substrate's, on the bare faces that join.", "standard_errors": "Rough allowances for tied endings, a field in a slab, charge in r²SCAN's bands or a semimetal's gap on the k-mesh. They aren't statistical, and leave out the method's own error."}, "search": ["the learned potential PET-MAD, with D3's dispersion, relaxed 32 placings of 4 pairs of endings, and has a work of separation of 1.84 J/m² for this one", "SrNb₄O₆ ends, before relaxing and in one cell of its face, in NbO₂, Nb₂O at 2.2 Å", "MoN ends, before relaxing and in one cell of its face, in N₂, Mo₄ at 0.8 Å, N₂ at 1.7 Å, N₂ at 2.5 Å"], "other_endings": ["in the same DFT with MoN ending in another arrangement of the same planes, which ranks 0.04 J/m² behind: contact potential +1.18 eV and work of separation 1.66 J/m², with a bare work function of 4.20 eV for MoN and N–Nb nearest across (its joined cell's furthest atom, of N, moved 0.34 Å)", "in the same DFT with SrNb₄O₆ ending in SrO, NbO₂ at 2.0 Å, which ranks 0.30 J/m² behind: contact potential +3.21 eV and work of separation 1.37 J/m², with a bare work function of 1.01 eV for SrNb₄O₆ and Mo–O nearest across (its joined cell's furthest atom, of Sr, moved 0.38 Å)", "another pair of endings ties with the first, in this ranking or in the potential's alone, so its values could have come first"], "bonding": "shortest distance across 2.05 Å (N–Nb, the film's atom first); contacts within 1.17 times their covalent radii and 0.7 Å of both atoms' shortest: N–Nb 2.9 per nm² at 2.05 Å, Mo–O 11.5 per nm² at 2.43–2.47 Å", "structure": {"cell_A": [[4.162, 4.162, 0.0], [-4.162, 4.162, 0.0], [0.0, 0.0, 43.2]], "symbols": "Sr O Nb O O O Sr O O Nb Nb Nb O Nb O O O Nb Nb Nb O O Sr O Nb O O O Sr O O Nb Nb Nb O Nb O O O Nb Nb Nb O O N N Mo Mo Mo Mo N N N N Mo Mo Mo Mo N N N N Mo Mo Mo Mo N N N N Mo Mo Mo Mo N N N N Mo Mo Mo Mo N N N N Mo Mo Mo Mo N N", "substrate_atoms": 44, "positions_from_the_learned_potential_A": [[-4.14, 4.17, 7.32], [2.05, 2.06, 6.96], [-2.08, 6.24, 8.91], [-0.0, 2.08, 8.91], [-2.07, 4.16, 8.9], [2.07, 2.07, 10.86], [-4.16, 4.17, 11.08], [0.0, 2.08, 12.8], [-2.08, 4.16, 12.8], [2.08, 2.08, 12.97], [0.0, 2.08, 14.92], [-2.08, 4.16, 14.92], [0.0, 0.0, 15.01], [2.08, 2.08, 17.0], [0.0, 2.09, 17.05], [-2.08, 4.17, 17.06], [-4.16, 4.16, 19.14], [-0.06, 2.08, 19.2], [-2.08, 4.08, 19.19], [-2.07, 6.24, 21.48], [0.03, 2.04, 21.29], [-2.18, 4.19, 21.31], [0.02, 4.17, 7.32], [2.05, 6.23, 6.96], [-2.08, 2.08, 8.91], [-0.0, 6.24, 8.91], [2.09, 4.16, 8.9], [2.07, 6.24, 10.86], [0.01, 4.17, 11.08], [-0.0, 6.24, 12.8], [2.08, 4.16, 12.8], [-2.08, 2.08, 12.97], [-0.0, 6.24, 14.92], [2.08, 4.16, 14.92], [0.0, 4.16, 15.01], [-2.08, 2.08, 17.19], [-0.0, 6.24, 17.05], [2.08, 4.16, 17.06], [0.01, 4.16, 19.16], [0.07, 6.24, 19.2], [2.09, 4.24, 19.19], [-2.07, 2.08, 21.1], [-0.01, 6.29, 21.29], [2.19, 4.14, 21.31], [-3.06, 5.14, 36.23], [3.08, 3.16, 36.24], [-1.06, 5.34, 35.51], [0.89, 7.3, 35.52], [-0.89, 1.0, 35.51], [1.08, 2.95, 35.52], [-1.06, 3.14, 35.1], [1.07, 5.17, 35.1], [2.07, 2.1, 33.98], [-4.12, 4.13, 33.98], [-0.06, 2.08, 33.3], [2.13, 4.2, 33.21], [0.01, 6.16, 33.3], [-2.02, 4.2, 33.21], [0.04, 4.13, 32.47], [-2.1, 2.1, 32.47], [-0.95, 7.21, 31.61], [0.98, 1.12, 31.61], [-3.0, 3.22, 30.82], [-1.12, 5.1, 30.81], [1.17, 3.22, 30.81], [3.04, 5.1, 30.82], [0.98, 5.29, 30.03], [-0.96, 3.04, 30.03], [0.01, 0.01, 29.19], [-2.07, 6.24, 29.17], [2.11, 4.17, 28.5], [-0.02, 2.08, 28.28], [-2.11, 4.16, 28.5], [0.03, 6.26, 28.28], [-2.07, 2.08, 27.59], [0.0, 4.17, 27.63], [-3.05, 5.12, 26.75], [3.06, 3.21, 26.75], [-0.95, 5.31, 25.99], [0.95, 7.22, 25.95], [-0.93, 1.11, 25.94], [0.96, 3.02, 25.99], [-1.09, 3.24, 25.26], [1.1, 5.09, 25.25], [-2.07, 6.25, 24.36], [-4.16, 4.17, 24.16], [0.01, 2.17, 23.69], [1.95, 4.12, 23.49], [0.01, 6.16, 23.68], [-1.93, 4.21, 23.49], [0.01, 4.16, 22.98], [-2.07, 2.08, 23.14]], "relaxed_positions_A": [[-4.14, 4.17, 7.32], [2.05, 2.06, 6.96], [-2.08, 6.24, 8.91], [-0.0, 2.08, 8.91], [-2.07, 4.16, 8.9], [2.07, 2.07, 10.86], [-4.16, 4.17, 11.08], [0.0, 2.08, 12.8], [-2.08, 4.16, 12.8], [2.08, 2.08, 12.97], [0.0, 2.08, 14.92], [-2.08, 4.16, 14.92], [0.0, 0.0, 15.01], [2.08, 2.08, 17.03], [-0.0, 2.08, 17.04], [-2.08, 4.16, 17.04], [-4.16, 4.16, 19.06], [0.01, 2.08, 19.19], [-2.08, 4.17, 19.19], [-2.08, 6.24, 21.19], [0.01, 2.03, 21.26], [-2.14, 4.18, 21.27], [0.02, 4.17, 7.32], [2.05, 6.23, 6.96], [-2.08, 2.08, 8.91], [-0.0, 6.24, 8.91], [2.09, 4.16, 8.9], [2.07, 6.24, 10.86], [0.01, 4.17, 11.08], [0.0, 6.24, 12.8], [2.08, 4.16, 12.8], [-2.08, 2.08, 12.97], [0.0, 6.24, 14.92], [2.08, 4.16, 14.92], [0.0, 4.16, 15.01], [-2.08, 2.08, 17.04], [-0.0, 6.25, 17.04], [2.08, 4.16, 17.04], [-0.0, 4.16, 19.08], [-0.01, 6.24, 19.18], [2.08, 4.15, 19.19], [-2.08, 2.08, 21.09], [-0.01, 6.29, 21.26], [2.14, 4.15, 21.27], [-3.08, 5.14, 36.29], [3.07, 3.16, 36.29], [-1.07, 5.34, 35.56], [0.88, 7.3, 35.57], [-0.9, 1.0, 35.56], [1.06, 2.95, 35.57], [-1.07, 3.14, 35.15], [1.06, 5.16, 35.15], [2.06, 2.1, 34.03], [-4.13, 4.13, 34.03], [-0.07, 2.08, 33.35], [2.12, 4.2, 33.26], [0.0, 6.16, 33.35], [-2.03, 4.19, 33.26], [0.03, 4.13, 32.52], [-2.11, 2.1, 32.52], [-0.96, 7.21, 31.66], [0.97, 1.12, 31.66], [-3.01, 3.22, 30.87], [-1.13, 5.1, 30.86], [1.16, 3.22, 30.86], [3.03, 5.1, 30.87], [0.97, 5.29, 30.08], [-0.97, 3.04, 30.08], [-0.0, 0.0, 29.24], [-2.08, 6.23, 29.22], [2.1, 4.17, 28.55], [-0.03, 2.08, 28.33], [-2.12, 4.15, 28.55], [0.02, 6.25, 28.33], [-2.08, 2.08, 27.62], [-0.0, 4.16, 27.67], [-3.07, 5.13, 26.79], [3.06, 3.18, 26.79], [-1.01, 5.27, 25.97], [0.97, 7.24, 25.97], [-0.97, 1.08, 25.96], [1.0, 3.05, 25.97], [-1.07, 3.16, 25.29], [1.06, 5.15, 25.29], [-2.09, 6.24, 24.33], [-4.16, 4.16, 24.07], [-0.03, 2.17, 23.73], [1.97, 4.19, 23.69], [0.02, 6.15, 23.72], [-1.97, 4.13, 23.69], [-0.0, 4.16, 23.08], [-2.09, 2.08, 23.14]], "largest_force_eV_per_A": 0.059}, "run_times": ["structure search with the learned potential PET-MAD and D3 (92 atoms): 324 s on 16 vCPUs (AMD EPYC).", "r²SCAN+rVV10 relaxation of a slab in our DFT code, 8 runs (44 to 92 atoms): 66 to 1,823 s each on 16 vCPUs (AMD EPYC, Intel Xeon).", "r²SCAN+rVV10 single point of a slab in our DFT code, 7 runs (44 to 92 atoms): 49 to 296 s each on 16 vCPUs (AMD EPYC, Intel Xeon)."]}